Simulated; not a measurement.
{"material": "amorphous SiO₂/largely crystalline HfO₂ with an oxide layer of 50% Sm and 50% Ti", "family": "dipole layers between amorphous silica and largely crystalline hafnia", "design": {"dopant": "Ti", "codopant": "Sm", "share": 50}, "added_cations_1e14_per_cm2": {"Sm": 3.63, "Ti": 3.63}, "method": "Learned potentials made this structure. NEP89 quenched the two films, and PET-MAD relaxed them, and then, with every mass set to 25 u, melted the middle of the stack at 5000 K, held it at 3200 K for 4.5 ps, cooled it to 1400 K in 9 ps and then to 100 K, and relaxed it. r²SCAN in our DFT code at 500 eV (PAW, Γ point, dipole correction) then relaxed it for up to 12 steps, towards 0.12 eV/Å. Atoms tagged 0 stayed where the potentials put them, and those tagged 2 moved as one body. The undoped stacks' and crystalline oxides' values were calculated beforehand in our DFT code, with the same PAW files. A threshold shift is the vacuum step of a blank, which is the same stack with a layer of HfO₂, less this stack's. The learned potential is poor for open 4f shells, so it melted Y in place of Sm, and only the DFT relaxation tells the two apart. There Sm is trivalent, with its 4f electrons held in the core, so their levels are left out of the gap.", "check_against_measurements": "This method missed its check: for six elements, differences between mean shifts were 0.32 V off, where 0.25 was allowed and predicting no change gives 0.44. That supports a large change's direction, and not its size. The other quantities are unchecked. No measured shift was compared for Sm. Measured with Ti alone, in other stacks: about +0.25 V for 1 nm of its oxide (Maeng et al., Applied Physics Letters 96, 082905, 2010).", "limits": "There is no silicon channel, gate metal or fixed charge, and the layer was put at the interface by hand. The potentials have no explicit long-range electrostatics. PET-MAD's energies favour large dipoles more than r²SCAN's do, so it probably exaggerates differences between layers. The slab's free faces can set its gap. The melt's height is fixed by an assumed volume for each oxide, which the added thickness mostly repeats.", "note": "This is one small glass. Its step scatters from glass to glass by 0.6 to 1.2 V, depending on the layer, so only the mean of many is a prediction. A state's shares are as our DFT code divides it among the atoms, and another division would give other shares.", "caution": "Some of these results are doubtful; see the notes after them.", "zero_of_the_shifts": "The blank only adds HfO₂ to HfO₂, which should shift nothing, yet its vacuum step lies 0.26 ± 0.05 V from that of the stack with no layer, for an unknown cause. So the zero of these shifts is unsure by about that much, and those from the blank were mostly more negative than the measured ones. This layer's mean shift is negative from the blank and positive from the stack with no layer, so the calculation doesn't show which way it moves a threshold.", "threshold_shift_of_all_cells_V": {"mean": -0.202, "standard_error": 0.065, "cells": 126, "mean_from_the_stack_with_no_layer": 0.062}, "r2SCAN": {"vacuum_step_hafnia_less_silica_eV": -1.306, "slab_gap_eV": 3.885, "highest_filled_state_shares": {"O": 0.95, "Si": 0.01, "Hf": 0.02, "Sm": 0.01, "Ti": 0.02}, "lowest_empty_state_shares": {"O": 0.2, "Si": 0.0, "Hf": 0.05, "Sm": 0.02, "Ti": 0.73}, "threshold_shift_V": -0.287, "largest_force_left_eV_per_angstrom": 0.478, "dopants": {"Sm": {"effective_coordination_number": 5.75, "oxygen_bond_angstrom": 2.352, "share_of_its_oxygens_on_Si": 0.27, "share_of_its_oxygens_on_Hf": 0.59}, "Ti": {"effective_coordination_number": 4.27, "oxygen_bond_angstrom": 1.863, "share_of_its_oxygens_on_Si": 0.24, "share_of_its_oxygens_on_Hf": 0.47}}, "Si_O_Si_bridges": 44, "oxygens_on_one_Si": 8, "O_O_bonds": 0}, "structure_from_the_learned_potentials": {"cell_angstrom": [10.5, 10.5, 29.0], "elements": "O O O Si O O Si O O Si Si Si O O Si Si O Si O Si O Si Si Si O O Si O Si O O O Si Si O O Si O O Si O O Si O O O O O O O O O O Si O Si Si O O Si O O O O O O O O Si O O O O O O O Hf Hf Hf Hf Hf Hf O Hf O Hf O O O O Hf O Hf O O O Hf O O Hf O O O O O O Hf Hf O O O O Hf Hf O O O O O O O O O O Hf O O O O O Hf Hf Hf Hf O Hf O Hf O O O O O Hf Sm Ti O O O O O O O O O Ti O Sm Ti O Sm O Sm Ti O O", "tags": "1001000010000011101111011111001000101000010000101111001100011000011101012112222121111112122211222211221111112121212121112122212122112222121212211111111111111111111111", "positions_angstrom": [[3.376, 9.726, 12.862], [1.394, 6.51, 7.51], [8.62, 4.161, 5.253], [0.33, 6.484, 11.114], [8.257, 10.079, 8.793], [5.277, 7.773, 5.725], [3.845, 8.242, 6.293], [9.301, 0.424, 6.691], [5.703, 8.765, 9.767], [4.896, 7.31, 9.004], [1.675, 0.043, 8.879], [8.517, 4.153, 8.381], [9.757, 8.275, 7.424], [2.667, 0.768, 7.842], [7.143, 9.536, 10.041], [6.943, 2.035, 11.022], [5.71, 2.568, 11.994], [6.628, 7.547, 6.579], [4.29, 6.403, 10.166], [2.576, 0.269, 11.898], [4.046, 2.262, 9.977], [8.788, 8.582, 12.496], [4.367, 3.67, 6.296], [3.795, 9.503, 14.462], [7.967, 8.574, 11.1], [10.186, 5.019, 11.522], [8.644, 4.385, 11.404], [10.086, 7.498, 12.214], [2.022, 5.938, 6.128], [6.277, 7.185, 8.146], [6.659, 7.135, 19.356], [3.202, 4.806, 6.161], [3.911, 0.792, 6.831], [8.727, 9.536, 7.342], [6.554, 2.589, 9.537], [3.847, 7.892, 7.897], [0.099, 0.091, 13.488], [3.892, 2.138, 5.873], [4.679, 3.568, 7.885], [0.535, 7.675, 8.231], [0.061, 2.708, 6.422], [8.332, 2.77, 11.436], [7.195, 4.681, 5.924], [7.486, 8.92, 6.511], [1.434, 8.998, 8.475], [0.747, 5.16, 5.411], [9.161, 10.121, 12.86], [3.81, 9.864, 6.05], [0.025, 7.045, 9.643], [6.917, 0.426, 10.894], [1.537, 6.559, 18.818], [3.172, 1.754, 12.292], [7.202, 4.192, 7.461], [10.064, 4.243, 6.073], [8.186, 7.968, 13.878], [3.486, 5.928, 11.575], [5.148, 2.332, 8.814], [7.341, 6.294, 5.862], [0.371, 0.977, 8.678], [4.143, 2.774, 11.506], [2.51, 10.488, 10.287], [2.702, 7.331, 5.538], [9.688, 4.899, 7.524], [8.979, 2.593, 8.498], [5.714, 4.137, 5.446], [1.916, 6.348, 11.343], [3.656, 4.307, 11.61], [8.278, 4.812, 9.853], [9.943, 1.676, 7.546], [3.966, 6.56, 12.95], [5.21, 1.019, 7.827], [2.411, 2.767, 15.851], [9.896, 0.829, 23.747], [1.23, 1.259, 18.179], [7.893, 2.627, 14.311], [1.146, 3.222, 21.731], [2.899, 4.639, 22.212], [1.146, 1.976, 23.319], [8.152, 7.221, 23.322], [6.17, 5.546, 18.104], [6.398, 4.64, 22.212], [8.129, 3.171, 19.615], [7.962, 1.639, 18.096], [8.171, 8.442, 19.616], [10.056, 9.77, 16.646], [2.971, 0.23, 18.456], [7.752, 9.402, 17.926], [8.158, 8.47, 21.739], [6.59, 3.3, 16.294], [1.148, 5.75, 21.932], [9.899, 9.885, 22.225], [1.15, 8.471, 21.739], [1.128, 2.883, 19.631], [9.93, 9.706, 19.908], [9.902, 8.518, 23.701], [2.898, 8.519, 23.695], [8.148, 1.974, 23.317], [2.896, 3.272, 23.687], [6.402, 9.651, 20.117], [4.396, 6.603, 14.953], [9.897, 3.27, 23.692], [4.647, 0.501, 21.928], [9.823, 1.925, 19.746], [0.052, 7.068, 16.109], [5.948, 6.826, 16.491], [4.64, 4.127, 17.933], [4.84, 8.224, 19.646], [2.862, 5.272, 18.054], [4.65, 5.754, 21.924], [2.846, 8.388, 15.242], [6.395, 3.271, 23.683], [2.899, 4.265, 20.037], [2.896, 9.888, 22.221], [6.318, 0.413, 18.346], [2.903, 6.077, 23.74], [6.282, 4.39, 20.056], [8.15, 0.497, 21.933], [9.924, 4.385, 20.062], [0.241, 4.394, 14.925], [1.176, 4.042, 17.967], [2.897, 0.831, 23.743], [4.295, 6.528, 18.854], [1.145, 0.499, 21.934], [4.645, 3.227, 21.728], [6.397, 9.888, 22.22], [6.316, 1.84, 19.842], [6.399, 6.077, 23.739], [4.718, 9.495, 18.127], [8.153, 3.222, 21.731], [8.15, 5.75, 21.928], [9.813, 0.644, 18.053], [4.62, 2.943, 19.641], [4.646, 1.977, 23.313], [4.651, 7.223, 23.318], [9.898, 6.075, 23.744], [9.899, 4.637, 22.216], [0.201, 1.485, 14.247], [1.149, 7.222, 23.323], [4.552, 1.514, 17.91], [6.4, 8.519, 23.692], [2.914, 9.357, 20.064], [4.649, 8.476, 21.736], [6.395, 0.83, 23.741], [1.011, 8.281, 19.545], [9.692, 6.098, 14.191], [0.909, 8.656, 16.022], [3.912, 0.408, 15.216], [1.006, 0.22, 12.175], [9.715, 2.184, 16.596], [3.118, 5.819, 16.193], [1.712, 9.14, 17.84], [5.291, 4.737, 14.549], [9.679, 7.267, 19.188], [7.96, 5.01, 12.743], [6.742, 0.483, 16.128], [7.821, 2.021, 16.001], [8.079, 5.436, 15.411], [4.462, 2.423, 15.805], [0.671, 2.782, 15.475], [8.026, 4.68, 18.201], [7.06, 8.702, 15.712], [2.957, 1.679, 19.917], [10.058, 5.542, 17.908], [7.081, 4.319, 14.476], [0.598, 9.307, 14.344], [5.209, 8.614, 14.555]]}, "structure_after_r2SCAN": {"cell_angstrom": [10.5, 10.5, 29.0], "elements": "O O O Si O O Si O O Si Si Si O O Si Si O Si O Si O Si Si Si O O Si O Si O O O Si Si O O Si O O Si O O Si O O O O O O O O O O Si O Si Si O O Si O O O O O O O O Si O O O O O O O Hf Hf Hf Hf Hf Hf O Hf O Hf O O O O Hf O Hf O O O Hf O O Hf O O O O O O Hf Hf O O O O Hf Hf O O O O O O O O O O Hf O O O O O Hf Hf Hf Hf O Hf O Hf O O O O O Hf Sm Ti O O O O O O O O O Ti O Sm Ti O Sm O Sm Ti O O", "tags": "1001000010000011101111011111001000101000010000101111001100011000011101012112222121111112122211222211221111112121212121112122212122112222121212211111111111111111111111", "positions_angstrom": [[3.045, 9.746, 12.924], [1.394, 6.51, 7.51], [8.62, 4.161, 5.253], [0.275, 6.422, 11.032], [8.257, 10.079, 8.793], [5.277, 7.773, 5.725], [3.845, 8.242, 6.293], [9.301, 0.424, 6.691], [5.638, 8.759, 9.748], [4.896, 7.31, 9.004], [1.675, 0.043, 8.879], [8.517, 4.153, 8.381], [9.757, 8.275, 7.424], [2.667, 0.768, 7.842], [7.105, 9.506, 9.971], [6.95, 1.969, 10.987], [5.735, 2.554, 11.949], [6.628, 7.547, 6.579], [4.265, 6.341, 10.081], [2.438, 0.372, 11.928], [4.043, 2.184, 9.967], [8.769, 8.538, 12.29], [4.367, 3.67, 6.296], [3.239, 9.234, 14.496], [7.958, 8.464, 10.9], [10.054, 4.998, 11.532], [8.533, 4.306, 11.324], [10.102, 7.499, 12.089], [2.022, 5.938, 6.128], [6.277, 7.185, 8.146], [6.174, 6.765, 18.952], [3.202, 4.806, 6.161], [3.911, 0.792, 6.831], [8.727, 9.536, 7.342], [6.559, 2.564, 9.52], [3.847, 7.892, 7.897], [-0.108, 0.221, 13.341], [3.892, 2.138, 5.873], [4.679, 3.568, 7.885], [0.535, 7.675, 8.231], [0.061, 2.708, 6.422], [8.371, 2.679, 11.343], [7.195, 4.681, 5.924], [7.486, 8.92, 6.511], [1.434, 8.998, 8.475], [0.747, 5.16, 5.411], [9.082, 10.103, 12.564], [3.81, 9.864, 6.05], [-0.044, 6.982, 9.575], [6.868, 0.365, 10.869], [1.073, 6.187, 18.387], [3.286, 1.731, 12.373], [7.202, 4.192, 7.461], [10.064, 4.243, 6.073], [8.062, 7.89, 13.584], [3.43, 5.853, 11.434], [5.148, 2.332, 8.814], [7.341, 6.294, 5.862], [0.371, 0.977, 8.678], [4.174, 2.743, 11.474], [2.416, 10.497, 10.339], [2.702, 7.331, 5.538], [9.688, 4.899, 7.524], [8.979, 2.593, 8.498], [5.714, 4.137, 5.446], [1.846, 6.185, 11.188], [3.63, 4.247, 11.504], [8.213, 4.821, 9.816], [9.943, 1.676, 7.546], [3.869, 6.538, 12.778], [5.21, 1.019, 7.827], [2.136, 2.649, 15.54], [9.403, 0.41, 23.331], [0.726, 0.93, 17.626], [7.541, 2.484, 14.064], [0.654, 2.803, 21.315], [2.406, 4.22, 21.796], [0.654, 1.558, 22.903], [7.66, 6.802, 22.906], [5.702, 5.147, 17.743], [5.906, 4.221, 21.796], [7.701, 2.805, 19.236], [7.471, 1.256, 17.807], [7.687, 8.024, 19.233], [9.372, 9.602, 16.07], [2.515, -0.118, 17.825], [7.357, 9.134, 17.611], [7.665, 8.052, 21.323], [6.265, 3.165, 16.04], [0.656, 5.331, 21.516], [9.407, 9.466, 21.809], [0.657, 8.052, 21.323], [0.669, 2.464, 19.22], [9.452, 9.318, 19.534], [9.41, 8.099, 23.285], [2.405, 8.101, 23.279], [7.655, 1.555, 22.901], [2.404, 2.853, 23.271], [5.9, 9.245, 19.726], [4.011, 6.42, 14.787], [9.404, 2.851, 23.276], [4.155, 0.082, 21.512], [9.384, 1.495, 19.409], [-0.421, 6.975, 15.745], [5.534, 6.532, 16.199], [4.17, 3.734, 17.512], [4.322, 7.853, 19.222], [2.399, 4.885, 17.655], [4.157, 5.335, 21.508], [2.354, 7.951, 14.979], [5.903, 2.852, 23.267], [2.407, 3.857, 19.628], [2.403, 9.469, 21.805], [5.836, 0.07, 18.054], [2.41, 5.658, 23.324], [5.777, 3.997, 19.653], [7.657, 0.079, 21.517], [9.466, 3.958, 19.665], [-0.186, 4.255, 15.143], [0.727, 3.598, 17.535], [2.405, 0.412, 23.327], [3.822, 6.12, 18.476], [0.653, 0.08, 21.518], [4.153, 2.808, 21.312], [5.905, 9.47, 21.804], [5.822, 1.442, 19.547], [5.907, 5.658, 23.323], [4.276, 9.124, 17.712], [7.661, 2.803, 21.315], [7.658, 5.332, 21.512], [9.304, 0.247, 17.74], [4.135, 2.553, 19.24], [4.154, 1.558, 22.897], [4.158, 6.805, 22.902], [9.406, 5.656, 23.328], [9.407, 4.218, 21.8], [-0.284, 1.488, 14.281], [0.657, 6.803, 22.907], [4.177, 1.197, 17.563], [5.908, 8.1, 23.276], [2.423, 8.944, 19.575], [4.156, 8.057, 21.32], [5.903, 0.412, 23.325], [0.531, 7.885, 19.143], [9.431, 5.87, 13.891], [0.375, 8.552, 15.676], [3.021, -0.044, 15.542], [0.895, 0.692, 12.168], [9.187, 2.063, 16.525], [2.681, 5.491, 15.834], [1.056, 8.861, 17.444], [4.941, 4.516, 14.274], [9.197, 6.924, 18.705], [7.7, 4.875, 12.577], [6.252, 0.341, 15.759], [7.46, 1.817, 15.728], [7.739, 5.343, 15.231], [4.169, 2.122, 15.431], [0.359, 2.633, 15.612], [7.551, 4.354, 17.919], [6.812, 8.502, 15.42], [2.456, 1.267, 19.39], [9.544, 5.161, 17.294], [6.723, 4.17, 14.312], [0.513, 9.424, 14.06], [4.735, 8.532, 14.557]]}, "notes_on_the_results": {"known_limit": "Where our DFT code holds a lanthanide's 4f shell in the core, it uses pslibrary's PAW files with an added f projector. That projector was set by agreement with VASP, so a repeat in VASP isn't wholly independent. "}, "run_times": ["melt and quench of 2 cells with the learned potential PET-MAD, 64 runs (166 atoms): 2,433 to 7,972 s each on 4 vCPUs (AMD EPYC, Intel Xeon).", "r²SCAN relaxation in our DFT code, 128 runs (166 atoms): 126 to 1,040 s each on 16 vCPUs (AMD EPYC, Intel Xeon).", "HSE06 single point in our DFT code, 4 runs (166 atoms): 474 to 921 s each on 16 vCPUs (AMD EPYC)."]}